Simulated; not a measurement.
{"formula": "Li2La2Rh4B", "space_group": "I4/mmm", "property": "orbital make-up of the electronic states", "method": {"name": "r²SCAN, with Löwdin's projections of the states", "program": "our DFT code", "known_error": "In our tests on 61 crystals, our DFT code and VASP agreed within 0.05 eV on a centre and 1 point on a share nine times in ten, but another choice of orbitals often changes a share by 10 to 60% of itself, and typically moves a centre by 0.1 eV, or by 0.3 for an early metal's d and 0.7 for a metal's p."}, "notes": ["Our DFT code projects the states on free atoms' orbitals, made orthogonal by Löwdin's method, and our own script averages over energy, so counts and shares are approximate.", "A shell's centre is the mean energy of the middle 80% of its filled states, over all its element's atoms, and its marks are the means around their 10% and 90% points. Its count includes its share of the bonds, so a formally empty shell has one too.", "Energies are from the Fermi level, and states are counted down to −12 eV, or −17 for La 5d and B 2p. A shell may have gaps between its marks, so its centre is a mean and needn't be a level. Weight in a distant band can pull a mark far out, and the centre too.", "Densities of states are of both spins, and are converged to about 5%, except beside narrow peaks and in dips. Those at the Fermi level are averaged over about 0.1 eV, so beside a steep edge they take in its tail.", "The rest of the states lies in shells that aren't named, such as most elements' outer s, or in no orbital, as between the atoms. Most metals' empty p shells aren't projected on, so their neighbours' counts and shares take in part of that weight.", "The d shell of La is wide enough to take in part of the neighbours' states, so its weight in the filled states and at the Fermi level can be too high.", "The f shell of La is empty in the free atom, so its count is mixed in from other states, and its weight in the filled states and at the Fermi level depends much on the projection."], "structure": {"cell": {"a": 6.077, "c": 8.065}, "sites": [["Li", "4e", 0, 0, 0.2978], ["La", "4d", 0, 0.5, 0.25], ["Rh", "8h", 0.2421, 0.2421, 0], ["B", "2a", 0, 0, 0]], "relaxed_in": "r²SCAN", "starting_structure": "a calculated one from the Alexandria database"}, "values": {"filled_shells": {"La 5d": {"electrons_per_atom": 2.3, "centre_eV": -2.61, "lower_mark_eV": -4.3, "upper_mark_eV": -0.9}, "La 4f": {"electrons_per_atom": 0.3, "centre_eV": -1.95, "lower_mark_eV": -3.3, "upper_mark_eV": -0.8}, "Rh 4d": {"electrons_per_atom": 8.4, "centre_eV": -2.43, "lower_mark_eV": -4.2, "upper_mark_eV": -1.3}, "B 2p": {"electrons_per_atom": 2.3, "centre_eV": -4.15, "lower_mark_eV": -4.9, "upper_mark_eV": -1.3}}, "states_at_the_fermi_level_per_eV_per_atom": 0.21, "mean_states_per_eV_per_atom_in_ranges_from_the_fermi_level": {"−1.5 to 0 eV": 0.58, "−0.3 to 0 eV": 0.22, "0 to 0.3 eV": 0.2, "0 to 1.5 eV": 0.36}, "shares_at_the_fermi_level_percent": {"Rh 4d": 36, "La 5d": 17, "B 2p": 11, "La 4f": 3, "the rest": 33}, "states_at_the_fermi_level_per_eV_per_atom_of_its_element": {"La 5d": 0.16, "La 4f": 0.031, "Rh 4d": 0.17, "B 2p": 0.2}}, "ground_state": {"method": "r²SCAN", "program": "our DFT code", "energy_above_hull_meV_per_atom": 0, "magnetic_order": "none"}, "notes_on_the_results": {"notes": ["Within 1.5 eV of the Fermi level the density of states, per eV and atom and averaged over about 0.1 eV, is highest (1.78) at the lower end of that range. Within 1.5 eV of the Fermi level it is lowest (0.20) at +0.15 eV."]}, "run_times": {"this_property": ["Our DFT code, r²SCAN single point with density of states (9 atoms, 8×8×8 k-mesh, 15×15×15 k-mesh for the density of states): 30 s on 16 vCPUs (Intel Xeon)."]}}